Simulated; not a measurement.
{"series": "A molecule breaks one of a surface atom's bonds (the etchant: F₂; the proton's relay: none; the surface: Si(100)-(2×1), with one F on each dimer atom; the site: 1; the atom's end groups: F; the atom's bonds to the solid: 3; the reacting element: Ge; the kind of bond: one to the solid)", "what_changes": "the bond", "about": "These values are gathered from the members' own records, and the series may have further members that aren't given here. A pair of members is compared in the methods that have both. The methods disagree on it if two put it in opposite orders, each by more than any stated margin, and it's otherwise too close to tell if one is within that margin. Signs are counted likewise. A percentage is null where the mean size is within the margin. Agreement between methods doesn't show that they're right.", "quantities": [{"quantity": "the reaction energy, in eV", "methods_and_checks": ["Plane-wave PAW DFT on slabs in the DFT code, with no zero-point terms. A learned potential proposed the structures, r²SCAN+rVV10 converged them, and any other method is a single point on those. Where 17 saddles from the same search were set against experiments, mostly for small molecules on silicon and metals, r²SCAN+rVV10's energy from the gas was off by 0.38 eV on average (70% of their mean size), and too low in 16. Against seven measured activation energies of eliminations from silanes, halodisilanes and germanes in the gas, r²SCAN+rVV10 with zero-point terms was off by 0.18 eV on average (8%), and missed our mark on the changes between like reactions (0.28 eV off, or about 100% of their mean size). On those molecules ωB97M-V (7%) and CCSD(T) (5%) met our marks. The highest step of one atom's removal didn't predict the measured activation energies of eight whole etches of Si and SiO₂, and missed our mark. Three of those, all by halogens or their atoms, had a stage for which no path to a stable product was found, and the other five were off by 0.8 eV on average (about 80%). RPBE has no dispersion term, so can put a state that dispersion binds, as it does a large adsorbed molecule, far too high. The methods' agreement is therefore also counted without it."], "members": [{"member": "to *Si (a back bond)", "note": "Its own record lists a doubt. A search for the etchant's first reaction there has a record of its own.", "r²SCAN+rVV10": -6.43, "HSE06-D3(BJ)": -6.08, "rev-vdW-DF2": -6.04, "RPBE": -5.38, "ωB97M-V": -6.45}, {"member": "to *SiF (a dimer bond)", "note": "Its own record lists a doubt. A search for the etchant's first reaction there has a record of its own.", "r²SCAN+rVV10": -7.67, "HSE06-D3(BJ)": -7.36, "rev-vdW-DF2": -7.18, "RPBE": -6.45, "ωB97M-V": -7.74}], "agreement": {"margin": 0.03, "all methods but RPBE": {"on_each_member's_sign": {"agree": 2, "disagree": 0}, "on_each_pair's_order": {"agree": 1, "disagree": 0}}, "all methods": {"on_each_member's_sign": {"agree": 2, "disagree": 0}, "on_each_pair's_order": {"agree": 1, "disagree": 0}}, "HSE06-D3(BJ) against r²SCAN+rVV10": {"on_each_member's_sign": {"agree": 2, "disagree": 0}, "on_each_pair's_order": {"agree": 1, "disagree": 0}, "mean_difference": 0.33, "mean_absolute_difference_as_percent_of_the_mean_size": 4.7, "mean_absolute_difference_in_changes_between_members_as_percent_of_their_mean_size": 3.2}, "rev-vdW-DF2 against r²SCAN+rVV10": {"on_each_member's_sign": {"agree": 2, "disagree": 0}, "on_each_pair's_order": {"agree": 1, "disagree": 0}, "mean_difference": 0.44, "mean_absolute_difference_as_percent_of_the_mean_size": 6.2, "mean_absolute_difference_in_changes_between_members_as_percent_of_their_mean_size": 8.1}, "ωB97M-V against r²SCAN+rVV10": {"on_each_member's_sign": {"agree": 2, "disagree": 0}, "on_each_pair's_order": {"agree": 1, "disagree": 0}, "mean_difference": -0.045, "mean_absolute_difference_as_percent_of_the_mean_size": 0.6, "mean_absolute_difference_in_changes_between_members_as_percent_of_their_mean_size": 4.0}, "RPBE against r²SCAN+rVV10": {"on_each_member's_sign": {"agree": 2, "disagree": 0}, "on_each_pair's_order": {"agree": 1, "disagree": 0}, "mean_difference": 1.13, "mean_absolute_difference_as_percent_of_the_mean_size": 16.1, "mean_absolute_difference_in_changes_between_members_as_percent_of_their_mean_size": 13.7}}}]}